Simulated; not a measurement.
{"formula": "InAsF6", "space_group": "R-3", "property": "point defect", "of": {"defect": "Sn on As's site"}, "method": {"name": "r²SCAN supercell at one k-point, searched from several starting structures in PBEsol, corrected for its size, and set against HSE06's band edges", "program": "VASP 6.6.1, with our DFT code for the band edges and the permittivity, and pydefect 0.10.1 for the correction"}, "notes": ["Charges from +1 to −1 were calculated, in a supercell of 64 atoms whose images lie 10.0 Å apart. There, at one mean-value k-point, away from Γ, VASP relaxed ten defect structures with PBEsol, and then, with r²SCAN, the best at each charge that the defect held. A relaxation stops, often at its first step in the second functional, once it is predicted to gain under 4 meV more in the first or 8 meV in the second, and that gain is counted. One that runs out of steps may have up to 50 meV left. The size correction (after Kumagai and Oba) uses a static permittivity of 14 to 29 by axis.", "Only the nearest neighbours are listed, so longer bonds may be left out.", "The remaining notes are on the crystal's structure and ground state.", "The gap of a halide in r²SCAN is typically 25 to 35% too narrow, by our tests."], "caution": "Some of these results are doubtful; see the notes after them.", "values": {"stable_charges": null, "transition_levels": null, "formation_energy_with_fermi_level_at_valence_band_top_eV": null, "formation_energy_with_fermi_level_in_mid_gap_eV": null}, "structure": {"cell": {"a": 7.447, "c": 7.561}, "sites": [["In", "3a", 0, 0, 0], ["As", "3b", 0, 0, 0.5], ["F", "18f", 0.0593, 0.2128, 0.6344]], "relaxed_in": "r²SCAN", "starting_structure": "a calculated one from the Materials Project"}, "ground_state": {"method": "r²SCAN", "program": "our DFT code", "energy_above_hull_meV_per_atom": 279, "magnetic_order": "none"}, "notes_on_the_results": {"notes": ["The band edges are HSE06's, by our DFT code, 4.8 eV apart. Aligned by the mean electrostatic potential, HSE06's valence-band top lies 0.35 eV below r²SCAN's, and its conduction-band bottom 0.50 eV above r²SCAN's, whose gap is 3.94 eV with the supercell's settings. Unless it is said below, a deep level stays put while those edges move, so its depth changes by that edge's shift.", "The defect's levels aren't settled, since at a charge of +1 a run didn't finish or didn't settle.", "The study goes on without counting those runs of the defect, so none of the numbers below is settled. As the Fermi level rises through the gap, the defect's charge goes from +1 to 0, then −1. (+1/0) isn't settled: it comes out 0.60 eV above the valence-band top and 4.18 eV below the conduction-band bottom, but would move towards the trapped hole's level by as much as that one is too deep. The crossing (+1/−1) doesn't depend on that, and lies 1.23 eV above the valence-band top. (0/−1) lies 1.86 eV above the valence-band top and 2.92 eV below the conduction-band bottom: its hole traps itself on a single In (one with 1 F neighbour). That comes from the closed shell's own orbital, counted from the band edge, which avoids the self-interaction that spreads such a carrier. This level moves with that edge, so HSE06's shift is no part of its depth. A missing state could only deepen the acceptor level.", "At a charge of −1, it has 6 F at 2.00 Å, where As had 6 F at 1.74 Å. At a charge of +1, it has 6 F at 1.93 to 2.08 Å, where As had 6 F at 1.74 Å, and one In atom has moved 1.8 Å off its site. At a charge of 0 the defect has the trapped hole. 69% of its orbital is on one In. The In's bond to F, of 2.56 Å, shortens by 0.43 Å.", "Formation energy, not settled: −1.22 eV with the Fermi level in mid-gap (−1.28 eV at the valence-band top and −3.61 eV at the conduction-band bottom), under the conditions of growth that favour the defect most, with chemical potentials, counted from the elements at 0 K, of −1.47 eV for Sn and −0.12 eV for As, in equilibrium with solid AsF₃ from the Materials Project, solid InF₃ from the Materials Project, solid Sn₃F₈ from the Materials Project and solid InSnF₇ (structure by analogy). Where the energy is below zero, the defect would form until it had moved the Fermi level. These energies put the crystal 279 meV per atom above its competing phases of other formulas, so it is taken as level with them, which narrows the chemical potentials' range or fixes them.", "At a charge of 0 the defect can capture an electron from the conduction-band bottom, which frees 2.92 eV. Its luminescence isn't settled, since its levels aren't, so these numbers are only for information. The atoms then move, by 9.5 amu^½ Å in mass-weighted distance, and give 1.48 eV to phonons, so the emission peaks at 1.44 eV. Of that relaxation, 0.55 eV is the correction for the cell's size, mostly for the ions' polarisation beyond it. The motion and its forces are only those within the cell. By the forces that set off that motion, the phonons' mean energy is 38 meV, and so the Huang–Rhys factor is 39. That makes the band 0.56 eV wide at half its height in the cold, and 0.70 eV at 300 K. The two states' parabolas cross 0.35 eV up, which is the classical barrier to capture without light. Any error in HSE06's gap passes into these energies.", "At a charge of +1 at least one starting structure didn't settle, or rearranged the whole cell, and is left out."], "on_the_method": {"known_error": "Twenty donors' levels were 0.15 eV from measured ones on average, but the seven deeper than 0.1 eV were 0.4 off and the worst 1.4; formation energies were 0.5 eV off for Schottky and Frenkel pairs, nearly all in halides, and a like calculation of neutral oxygen vacancies was 0.8 eV off."}}, "run_times": {"this_property": ["Our DFT code, r²SCAN single point, 2 runs (8 atoms): 5 s (81 k-points) and 8 s (320 k-points) on 4 vCPUs (AMD EPYC).", "Our DFT code, HSE06 single point with band energies (8 atoms, 54 k-points, bands at 2 k-points): 19 s on 16 vCPUs (AMD EPYC).", "Our DFT code, r²SCAN single point with band energies (8 atoms, 160 k-points, bands at 4 k-points): 5 s on 4 vCPUs (AMD EPYC).", "Our DFT code, r²SCAN DFPT Γ-point phonons, permittivity and Born charges with their ground state (8 atoms, 81 k-points, further k-points of its own for the field's response): 23 s on 16 vCPUs (AMD EPYC).", "pydefect, finite-size charge corrections, 13 runs: 2 to 3 s each on 4 vCPUs (AMD EPYC), summing to 31 s.", "Its runs, timed or not, include those on the perfect crystal, and any on an element, but not those behind its hull of competing phases."]}}